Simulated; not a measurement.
{"title": "SnH₂* → Sn* + H₂(g), bridging the two atoms of one dimer (Ge and Ge) on otherwise H-covered Ge(001)-2×1", "sort": "elimination from an adsorbed fragment", "process": "epitaxy on Ge from the vapour, or its doping, pretreatment or contamination", "equation": "SnH₂* → Sn* + H₂(g)", "surface": "H-covered Ge(001)-2×1: rows of dimers, eight to a cell. Each dangling bond bears H, except at the reacting site. The site is the two atoms of one dimer (Ge and Ge), which the group bridges. In the equation, * marks a group on the surface.", "series": [{"series": "elimination from an adsorbed fragment, as the reaction changes (crystal: Ge; face: (001)-2×1; cover of the other sites: H; bridging the two atoms of one dimer (Ge and Ge))", "what_changes": "the reaction", "here": "SnH₂* → Sn* + H₂(g)"}, {"series": "elimination from an adsorbed fragment, as the crystal changes (reaction: SnH₂* → Sn* + H₂(g); face: (001)-2×1; cover of the other sites: H; site: the two atoms of one dimer, bridged)", "what_changes": "the crystal", "here": "Ge, bridging the two atoms of one dimer (Ge and Ge)"}, {"series": "elimination from an adsorbed fragment, as the cover of the other sites changes (reaction: SnH₂* → Sn* + H₂(g); crystal: Ge; face: (001)-2×1; bridging the two atoms of one dimer (Ge and Ge))", "what_changes": "the cover of the other sites", "here": "H"}, {"series": "elimination from an adsorbed fragment, as the site changes (reaction: SnH₂* → Sn* + H₂(g); crystal: Ge; face: (001)-2×1; cover of the other sites: H)", "what_changes": "the site", "here": "bridging the two atoms of one dimer (Ge and Ge)"}], "method": {"slab": "The slab has 7 atomic layers, and was built at the bulk's r²SCAN+rVV10 lattice constants. Its lowest two layers are held, as is the underside's ending of H. The top's reconstruction and cover were chosen, and weren't tested against others. For this record DFT relaxed all but the 64 held atoms of the slab's 161 (SnGe₁₁₂H₄₈), in a periodic cell of 16.00 by 16.00 Å at 90° (2.56 nm²) that is 25 Å high.", "dft": "Plane-wave PAW DFT in our DFT code, with a cutoff of 510 eV (around which the plane waves fade out), the single k-point (0.25, 0.25), Gaussian smearing of 0.02 eV and a dipole correction. Each gas is one molecule in a box, at the same cutoff. Structures were converged on r²SCAN+rVV10's own forces, to 0.03 eV/Å unless a doubt says otherwise, by our optimiser, in which a learned potential only chooses the next point. Each energy is then a single point with a search for lower electronic states, magnetic ones included. The values in HSE06-D3(BJ), rev-vdW-DF2 and RPBE are such single points on r²SCAN+rVV10's structures, and not those methods' own minima or saddles. RPBE has no dispersion term, so can put a state that dispersion binds, as it does a large adsorbed molecule, far too high.", "search": "Paths were searched with the potential PET-MAD (PET-MAD-S 1.6, learned from r²SCAN without spin), with D3(BJ) added. From 2 choices of reacting atoms it relaxed 305 poses with the bonds half made, tried to climb from 27 of them to saddles, and drove the bonds from 78 other starts, and found 3 paths, repeats included. 2 of the lowest paths were then tried in DFT. The record gives one that runs downhill from the gas if there is one, and otherwise the lowest, preferring those without side reactions. Each saddle has a negative curvature in DFT, and was followed down on both sides. A lower path, or another reaction altogether, may exist.", "clusters": "A value “on a cluster” is the slab's in HSE06-D3(BJ), plus the named method's less HSE06-D3(BJ)'s on H16Ge9Sn, which is cut from each structure around the reacting atoms, with H on its 12 cut bonds. A gas is its own cluster. Those runs are our DFT code's, all-electron and scalar-relativistic, with the functionals in x2c-TZVPPall with added diffuse functions, and with no counterpoise correction. Whatever the cluster leaves out, such as most of a molecule's binding by dispersion, stays the hybrid's. As a test of the cut, the change from r²SCAN+rVV10 to HSE06-D3(BJ) in the reaction energy differs by 0.11 eV between cluster and slab, or 24% of that value.", "zero_point_terms": "They are harmonic, from the vibrations of 5 atoms at and around the reacting bonds, with all the others held. Each is for r²SCAN+rVV10's own states, and needn't suit a method whose value is between others.", "warnings": "The optimiser's points go through the program's interface for dynamics, which can warn of a trajectory's energy whenever the search jumps to an unrelated structure. A real change of electronic state at a given structure shows against its single point, and is then listed as a doubt."}, "known_errors": ["This sort of step hasn't been checked against measurements. Where 17 of our saddles' energies from the gas were set against experiments, mostly for small molecules on silicon and metals, r²SCAN+rVV10 was off by 0.38 eV on average (70% of their mean size), and too low in 16. On the same structures the error was 0.30 eV (55%) in rev-vdW-DF2, 0.28 eV (51%) in RPBE.", "In 94 random steps of this kind, a second search with two to four times the tries found a path more than 0.1 eV lower, or one with no barrier, in 6, where barriers averaged 1.0 eV. Six slower ones hadn't ended, and neither search can find a mechanism that wasn't among its routes.", "On our structures, mostly of non-metals, VASP's single points repeated 133 of r²SCAN+rVV10's barriers to 0.008 eV on average (1% of their mean size), and 159 reaction energies to 0.012 eV (1%). A finer k-mesh moved such values by under 0.01 eV on average (under 1%), and by 0.17 eV at most.", "Energies are electronic ones, extrapolated to no smearing, with no zero-point, thermal or entropy terms and no spin–orbit coupling. They hold for this slab and coverage, and the slab's size wasn't varied for this case."], "doubts": ["Some of these results are doubtful; see the notes after them."], "reacting_bonds": {"site_and_mechanism": "the group's H leaves with one of its own H atoms", "bonds_to_form": ["H161–H160"], "bonds_to_break": ["Sn159–H161", "Sn159–H160"]}, "outcome": "One saddle was found on the path.", "values": [{"quantity": "barrier", "definition": "The energy of the saddle less that of the surface before the step. The path itself starts 1.02 eV above the latter, and no barrier between those two was calculated.", "eV": null}, {"quantity": "reverse barrier", "definition": "The energy of the saddle less that of the path's end.", "eV": null}, {"quantity": "reaction energy", "definition": "The energy of the products apart less that of the surface before the step. It's negative where the step releases energy. The surface after was relaxed from this path's end, and may not be in its lowest form.", "eV": {"r²SCAN+rVV10": 0.44, "HSE06-D3(BJ)": 0.31, "rev-vdW-DF2": -0.04, "RPBE": 0.01, "ωB97M-V on a cluster": 0.36}, "agreement": "The slab's 3 methods with dispersion disagree on the sign, and span 0.48 eV, or 109% of r²SCAN+rVV10's value.", "zero_point_term_to_add_eV": {"r²SCAN+rVV10": -0.08}}, {"quantity": "reaction energy to the lowest product found", "definition": "The same equation's energy, to the lowest product of a separate search over sites and conformers, which a learned potential proposed and DFT relaxed. No path to that product was calculated. This case's series take this value. Its route or site, before it relaxed: the group's H leaves with one of its own H atoms. In it Sn159 is bonded to Ge12 and Ge11.", "eV": {"r²SCAN+rVV10": 0.19, "HSE06-D3(BJ)": 0.18, "rev-vdW-DF2": -0.14, "RPBE": -0.18}, "agreement": "The slab's 3 methods with dispersion disagree on the sign, and span 0.33 eV, or 174% of r²SCAN+rVV10's value. RPBE, without dispersion, has the opposite sign to r²SCAN+rVV10."}, {"quantity": "reaction energy before anything leaves", "definition": "The energy of the path's end less that of the surface before the step.", "eV": {"r²SCAN+rVV10": 0.38, "HSE06-D3(BJ)": 0.22, "rev-vdW-DF2": -0.09, "RPBE": 0.07, "ωB97M-V on a cluster": 0.27}, "agreement": "The slab's 3 methods with dispersion disagree on the sign, and span 0.47 eV, or 124% of r²SCAN+rVV10's value. RPBE, without dispersion, has the same sign as r²SCAN+rVV10.", "zero_point_term_to_add_eV": {"r²SCAN+rVV10": -0.02}}, {"quantity": "desorption energy of what leaves", "definition": "The energy of the products apart less that of the path's end. It includes the surface's relaxation afterwards, and no barrier to it was searched for.", "eV": {"r²SCAN+rVV10": 0.07, "HSE06-D3(BJ)": 0.1, "rev-vdW-DF2": 0.06, "RPBE": -0.06, "ωB97M-V on a cluster": 0.09}, "agreement": "The slab's 3 methods with dispersion agree on the sign, and span 0.04 eV. RPBE, without dispersion, has the opposite sign to r²SCAN+rVV10.", "zero_point_term_to_add_eV": {"r²SCAN+rVV10": -0.05}}], "notes": ["No rate is given, since the barrier or the vibrations that were calculated don't support one.", "ωB97M-V on a cluster gave no energy for the saddle. A closed shell or a doublet on the cluster can't stand for the slab's spin."], "states": {"about": "All of these are r²SCAN+rVV10's, unless a key names another method. An atom's number is its place in the cell, and a bonded neighbour is any atom within about 1.3 times the sum of the covalent radii, which at a saddle can be a mere contact. Energies count from the surface before the step, with any arriving gas far away. An imaginary wavenumber is from DFT's curvature along a direction that the optimiser's model gave, so its size is a lower limit. Stiff vibrations are the harmonic ones above 1300 cm⁻¹, of the atoms around the reacting bonds alone. Bader's charges are left out where their basins were doubtful, and on a slab with covalent bonds between like atoms, where their signs can mislead. Löwdin's are on another scale, and are too positive by the electrons that their orbitals miss, as their mean shows. Atoms' moments are Hirshfeld's. A slab's gap and edges are those of the whole thin slab at its k-points, surface states and underside included, so they aren't the material's own. Those points omit Γ, so they can overstate even the slab's gap, and serve only to compare states. Where a molecule has no bound empty level, its LUMO is a state of its box. The dipole is the whole cell's, and is positive where its positive end is on top.", "in_order": [{"state": "the surface before the step", "is": "a minimum", "energy_eV": 0.0, "lengths_Å": {"H161–H160": 2.83, "Sn159–H161": 1.71, "Sn159–H160": 1.71}, "stiff_vibrations_per_cm": [1860, 1889], "bonded_neighbours_Å": {"Sn159": "H161 1.71, H160 1.71, Ge11 2.62, Ge12 2.62", "H160": "Sn159 1.71", "H161": "Sn159 1.71"}, "loewdin_charges_e": {"Sn159": 0.45, "H160": -0.07, "H161": -0.07, "mean of all atoms": 0.03}, "gap_eV": {"r²SCAN+rVV10": 1.77, "HSE06-D3(BJ)": 2.15}, "band_edges_from_the_vacuum_eV": {"r²SCAN+rVV10": {"highest_filled": -5.07, "lowest_empty": -3.3}, "HSE06-D3(BJ)": {"highest_filled": -5.23, "lowest_empty": -3.08}}, "dipole_e_Å": 0.27}, {"state": "the path's start", "is": "a minimum", "energy_eV": 1.02, "lengths_Å": {"H161–H160": 2.56, "Sn159–H161": 1.8, "Sn159–H160": 1.8}, "other_bonds_since_the_reactants": "Ge12–Sn159 parted"}, {"state": "the saddle", "is": "a saddle", "energy_eV": 2.04, "lengths_Å": {"H161–H160": 1.25, "Sn159–H161": 1.86, "Sn159–H160": 1.89}, "angles_deg": {"Sn159–H161–H160": 72, "Sn159–H160–H161": 69}, "imaginary_wavenumber_per_cm": 1306, "stiff_vibrations_per_cm": [1383, 1478], "bonded_neighbours_Å": {"Sn159": "H161 1.86, H160 1.89, Ge11 2.68", "H160": "Sn159 1.89", "H161": "Sn159 1.86"}, "loewdin_charges_e": {"Sn159": 0.09, "H160": 0.0, "H161": -0.02, "mean of all atoms": 0.03}, "moments_muB": {"cell": 0.0, "Ge12": -0.19, "Sn159": 0.15}, "gap_eV": {"r²SCAN+rVV10": 0.38, "HSE06-D3(BJ)": 0.6}, "dipole_e_Å": 0.14, "other_bonds_since_the_reactants": "Ge12–Sn159 parted"}, {"state": "the path's end", "is": "a minimum", "energy_eV": 0.38, "lengths_Å": {"H161–H160": 0.75, "Sn159–H161": 3.57, "Sn159–H160": 3.44}, "stiff_vibrations_per_cm": [4366], "bonded_neighbours_Å": {"Sn159": "Ge11 2.59, Ge27 2.76", "H160": "H161 0.75", "H161": "H160 0.75"}, "loewdin_charges_e": {"Sn159": 0.39, "H160": 0.02, "H161": 0.04, "mean of all atoms": 0.03}, "gap_eV": {"r²SCAN+rVV10": 1.06, "HSE06-D3(BJ)": 1.41}, "dipole_e_Å": 0.27, "other_bonds_since_the_reactants": "Ge27–Sn159 formed, and Ge12–Sn159 parted"}, {"state": "the surface after the step", "is": "a minimum", "bonded_neighbours_Å": {"Sn159": "Ge11 2.59, Ge27 2.76"}, "loewdin_charges_e": {"Sn159": 0.39, "mean of all atoms": 0.03}, "gap_eV": {"r²SCAN+rVV10": 1.04, "HSE06-D3(BJ)": 1.39}, "band_edges_from_the_vacuum_eV": {"r²SCAN+rVV10": {"highest_filled": -4.97, "lowest_empty": -3.93}, "HSE06-D3(BJ)": {"highest_filled": -5.12, "lowest_empty": -3.73}}, "dipole_e_Å": 0.25, "other_bonds_since_the_reactants": "Ge27–Sn159 formed, and Ge12–Sn159 parted"}, {"state": "the leaving gas", "is": "a molecule of H₂", "lengths_Å": {"H161–H160": 0.74}, "stiff_vibrations_per_cm": [4428], "bonded_neighbours_Å": {"H160": "H161 0.74", "H161": "H160 0.74"}, "loewdin_charges_e": {"H160": 0.04, "H161": 0.04, "mean of all atoms": 0.04}, "homo_lumo_gap_eV": {"r²SCAN+rVV10": 10.91, "HSE06-D3(BJ)": 11.49}}]}, "structures": {"about": "Positions in Å of the reacting groups and the atoms that hold them, with the vacuum along +z. The slab is periodic in its plane, so two bonded atoms may be printed a cell apart. The minima and saddles are r²SCAN+rVV10's.", "the path's start": "Ge11 8.56 8.00 15.50; Ge27 8.11 9.96 14.08; Sn159 6.77 7.98 17.56; H160 6.05 9.28 16.55; H161 6.04 6.73 16.50", "the saddle": "Ge11 8.48 7.99 15.54; Ge27 8.12 9.96 14.08; Sn159 6.52 8.37 17.33; H160 6.04 7.10 16.01; H161 6.28 6.54 17.10", "the path's end": "Ge11 9.00 7.97 15.45; Ge27 8.09 10.01 13.97; Sn159 6.98 9.27 16.39; H160 6.30 5.94 16.90; H161 5.74 6.07 17.37"}, "notes_on_the_results": {"doubts": ["As relaxed, the path's start differs from the surface as it was built and described: it has lost 1 Ge–Sn bond.", "The path's start lies 1.02 eV above the surface before the step. No path up to it was converged, so a higher saddle may lie there.", "Another proposed path, which might be lower, came to nothing in DFT. It reacted in another way first.", "The single point of the saddle has a force of 0.16 eV/Å, where the run that made its structure had 0.01. That run had no spin, and the single point has moments."]}, "run_times": ["relaxations with the learned potential PET-MAD and D3(BJ) (161 atoms): 37 s on 8 vCPUs (AMD EPYC).", "search for the step's paths with the learned potential PET-MAD and D3(BJ), 2 runs (161 atoms): 7,958 to 25,648 s each on 16 vCPUs (AMD EPYC).", "search for the lowest product with the learned potential PET-MAD and D3(BJ) (161 atoms): 113 s on 16 vCPUs (AMD EPYC).", "r²SCAN+rVV10 relaxation in our DFT code, with the learned potential PET-MAD choosing the steps, 3 runs (159 to 161 atoms): 116 to 365 s each on 16 vCPUs (AMD EPYC, Intel Xeon).", "r²SCAN+rVV10 single point in our DFT code, with a search for lower electronic states, 7 runs (159 to 161 atoms): 242 to 2,667 s each on 16 vCPUs (AMD EPYC, AMD EPYC 9755, Intel Xeon, Intel Xeon 6975P-C).", "r²SCAN+rVV10 relaxation of a molecule in our DFT code, with the learned potential PET-MAD choosing the steps, 2 runs (2 atoms): 15 to 18 s each on 8 vCPUs (AMD EPYC, Intel Xeon).", "r²SCAN+rVV10 single point of a molecule in our DFT code, with a search for lower electronic states, 2 runs (2 atoms): 23 to 28 s each on 8 vCPUs (AMD EPYC 9755, Intel Xeon).", "rev-vdW-DF2 single point of a molecule in our DFT code, with a search for lower electronic states, 2 runs (2 atoms): 8 to 10 s each on 8 vCPUs (AMD EPYC).", "RPBE single point of a molecule in our DFT code, with a search for lower electronic states, 2 runs (2 atoms): 6 s each on 8 vCPUs (AMD EPYC).", "HSE06-D3(BJ) single point of a molecule in our DFT code, with a search for lower electronic states, 2 runs (2 atoms): 9 to 10 s each on 8 vCPUs (AMD EPYC, AMD EPYC 9755).", "rev-vdW-DF2 single point in our DFT code, with a search for lower electronic states, 2 runs (159 to 161 atoms): 199 to 243 s each on 16 vCPUs (AMD EPYC, Intel Xeon).", "RPBE single point in our DFT code, with a search for lower electronic states, 2 runs (159 to 161 atoms): 199 to 355 s each on 16 vCPUs (AMD EPYC, Intel Xeon).", "HSE06-D3(BJ) single point in our DFT code, with a search for lower electronic states, 2 runs (159 to 161 atoms): 38 s each on one H100.", "r²SCAN+rVV10 force constants by finite differences in our DFT code, 5 runs (159 to 161 atoms): 865 to 2,651 s each on 16 vCPUs (AMD EPYC, Intel Xeon, Intel Xeon 6975P-C).", "r²SCAN+rVV10 force constants by finite differences in our DFT code, 2 runs (2 atoms): 20 to 30 s each on 8 vCPUs (AMD EPYC, AMD EPYC 9755).", "r²SCAN+rVV10 search for saddles and their ends in our DFT code, with the learned potential PET-MAD choosing the steps, 2 runs (161 atoms): 5,090 to 51,808 s each on 16 vCPUs (AMD EPYC, Intel Xeon).", "rev-vdW-DF2 single points on 3 structures in our DFT code, with a search for lower electronic states (161 atoms): 1,103 s on 16 vCPUs (AMD EPYC).", "RPBE single points on 3 structures in our DFT code, with a search for lower electronic states (161 atoms): 1,156 s on 16 vCPUs (Intel Xeon).", "HSE06-D3(BJ) single points on 3 structures in our DFT code, with a search for lower electronic states (161 atoms): 136 s on one H100.", "single points of a molecule or a capped cluster in HSE06-D3(BJ), ωB97M-V, r²SCAN+rVV10, in a triple-zeta basis, in our DFT code, 3 runs (24 to 26 atoms): 44 to 102 s each on 16 vCPUs (Intel Xeon).", "single points of a molecule or a capped cluster in HSE06-D3(BJ), ωB97M-V, r²SCAN+rVV10, in a triple-zeta basis, in our DFT code (2 atoms): 6 s on 8 vCPUs (Intel Xeon)."]}